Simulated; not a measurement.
{"formula": "MgSn5Te6", "space_group": "C2/m", "property": "surface energy and band edges", "of": {"face": "(1 3 1)", "termination": "Te, with MgSn5Te4 at 0.12 Å beneath it as cut"}, "method": {"name": "r²SCAN+rVV10 on a slab, with HSE06 for the band edges that are marked so", "program": "dft", "known_error": "In our tests on ten faces, ionisation energies were on average 0.4 eV off in HSE06 and 0.8 in r²SCAN, and up to 1.1 and 1.7 too low (MgO), and seven faces' affinities 0.3 and 0.4 eV off on average, and up to 0.9 and 1.2; the surface energy is untested."}, "notes": ["The cut breaks 8.5 Sn–Te (3.12 to 3.26 Å) and 1.7 Mg–Te (3.02 Å) bonds per nm², for the two new faces together.", "The slab is bare and stoichiometric. A learned potential (PET-OMat) chose its cut and starting positions, from which r²SCAN+rVV10 relaxed it, with its middle held. A reconstruction may have been missed.", "The values leave out spin–orbit coupling."], "caution": "The crystal's structure or ground state is in some doubt; see the notes after the results.", "values": {"surface_energy_J_per_m2": 0.34, "ionisation_energy_eV": 4.01, "electron_affinity_eV": 3.79, "ionisation_energy_hse06_eV": 4.08, "electron_affinity_hse06_eV": 3.7, "gap_at_face_eV": 0.22, "tensile_surface_stress_averaged_over_directions_N_per_m": -0.1, "outer_atoms_move_out_from_slab_middle_A": {"Te": -0.1}}, "structure": {"cell": {"a": 7.681, "b": 13.292, "c": 7.7, "beta": 109.5}, "sites": [["Mg", "2a", 0, 0, 0], ["Sn", "2d", 0, 0.5, 0.5], ["Sn", "4g", 0, 0.3329, 0], ["Sn", "4h", 0, 0.166, 0.5], ["Te", "4i", 0.2407, 0, 0.7546], ["Te", "8j", 0.2408, 0.1602, 0.2406]], "relaxed_in": "r²SCAN+rVV10", "starting_structure": "a calculated one from the Alexandria database", "slab": {"atoms": 72, "thickness_A": 18.8, "surface_cell": {"a": 9.92, "b": 12.56, "gamma": 71.4}}}, "ground_state": {"method": "r²SCAN+rVV10", "program": "dft", "energy_above_hull_meV_per_atom": 20, "magnetic_order": "none"}, "notes_on_the_results": {"notes": ["The remaining notes are on the crystal's structure and ground state.", "In r²SCAN+rVV10, a gap as narrow as this crystal's is often half the real one, or less."]}, "run_times": {"this_property": ["The learned potential PET-OMat, first guess at the structure, which DFT may not use (12 atoms): 9 s on 4 vCPUs (AMD EPYC).", "The learned potential PET-OMat, screening and relaxations of candidate slabs, 3 runs (at most 128 atoms): from 38 s (1 face) to 4.3 min (17 faces) on 16 vCPUs (Intel Xeon), summing to 5.9 min.", "r²SCAN+rVV10 relaxation in a fixed cell, 6 runs (cell with vacuum): from 34 s (48 atoms, 6 k-points, 5 steps) to 3.9 min (72 atoms, 6 k-points, 9 steps) on 16 vCPUs, summing to 9.0 min.", "r²SCAN+rVV10 single point, 12 runs: from 17 s (12 atoms, 132 k-points) to 2.2 min (72 atoms, 9 k-points, cell with vacuum) on 16 vCPUs (Intel Xeon), summing to 11 min.", "r²SCAN+rVV10 single point with band energies, 3 runs (cell with vacuum): from 70 s (36 atoms, 16 k-points, bands at 20 k-points) to 3.4 min (72 atoms, 9 k-points, bands at 14 k-points) on 16 vCPUs (Intel Xeon), summing to 7.9 min.", "r²SCAN+rVV10 single point with band energies, 2 runs (12 atoms, bands at 1 k-point): 16 s (36 k-points) and 21 s (63 k-points) on 4 vCPUs (Intel Xeon).", "HSE06 single point with band energies, 2 runs (12 atoms, 36 k-points): 19 s (bands at 5 k-points) and 47 s (bands at 6 k-points) on 16 vCPUs.", "HSE06 single point, 3 runs (cell with vacuum): from 2.5 min (24 atoms, 9 k-points) to 4.6 min (48 atoms, 4 k-points) on 16 vCPUs (Intel Xeon), summing to 12 min.", "Together these used 12 vCPU-hours.", "These runs were for 3 cuts of its faces together."]}}